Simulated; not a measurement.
{"formula": "Ni5Rh6Pt", "space_group": "Cmmm", "property": "Bader charges", "method": {"name": "r²SCAN, with Bader's analysis of the density", "program": "our DFT code", "known_error": "In our tests on over 100 crystals, our DFT code's and VASP's mean charges of an element differed by 0.01 e in the median, and by about 0.3 e at most, in perchlorates, where our DFT code's match a calculation with all the electrons."}, "notes": ["Sites are numbered by element in the order of the structure's list, and are given only where an element's atoms differ by 0.05 e or more.", "A Bader charge is not an oxidation state: in a salt it's usually smaller, and in an alloy it also counts how the atoms share the space.", "Our own script averages the atoms' charges, and gives any maximum of the density on a bond between two like atoms of a non-metal or metalloid to those atoms.", "Electrons between the atoms, as in an electride, count as an atom's unless the density has a maximum there.", "The values leave out spin–orbit coupling.", "The remaining notes are on the crystal's structure and ground state.", "The magnetic orders were compared without spin–orbit coupling, which is strong on Rh, and can change which is lowest.", "r²SCAN can give a metal moments that are too large, or that the real one lacks, and can choose the wrong order."], "values": {"mean_charges_e": {"Ni": 0.23, "Rh": -0.12, "Pt": -0.42}, "charges_of_unlike_sites_e": {"Ni1": 0.2, "Ni2": 0.2, "Ni3": 0.27}, "mean_basin_volumes_Å3": {"Ni": 10.5, "Rh": 14.2, "Pt": 16.1}}, "structure": {"cell": {"a": 3.712, "b": 11.172, "c": 7.424}, "sites": [["Ni", "2a", 0, 0, 0], ["Ni", "4i", 0, 0.3348, 0], ["Ni", "4j", 0, 0.3304, 0.5], ["Rh", "4l", 0, 0.5, 0.2405], ["Rh", "8n", 0, 0.1689, 0.2443], ["Pt", "2d", 0, 0, 0.5]], "relaxed_in": "r²SCAN", "starting_structure": "a calculated one from the Alexandria database"}, "ground_state": {"method": "r²SCAN", "program": "our DFT code", "energy_above_hull_meV_per_atom": 54, "magnetic_order": "ferromagnetic"}, "run_times": {"this_property": ["Our DFT code, r²SCAN single point with Bader charges (12 atoms, 800 k-points, spin-polarised): 68 s on 16 vCPUs (Intel Xeon)."]}}